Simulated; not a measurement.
{"formula": "HgCd2O3", "space_group": "R-3m", "property": "Seebeck coefficient against doping and temperature", "of": {"carriers": "holes"}, "method": {"name": "Boltzmann equation at a constant relaxation time, on r²SCAN's bands with spin–orbit coupling", "program": "The DFT code and BoltzTraP2 26.3.1", "known_error": "In our tests on 18 doped crystals with gaps under 1 eV in r²SCAN, it missed 76 measured coefficients by 24 μV/K in the median, and nine in ten by under 100."}, "notes": ["BoltzTraP2 interpolated the bands from 329 k-points that symmetry leaves distinct, and misses further points near the edges by about 2 meV.", "The undoped values hang on the gap, and the coefficient above all on the assumption that electrons and holes have the same relaxation time. At 300 K they hold only for a perfect crystal, since a real one's defects can outnumber so few carriers. At 300 K the coefficient can be tens of μV/K off, since the sums count no state over 18 kT from the Fermi level.", "Each mass is that of one parabolic band with as many holes and the same conductivity or Seebeck coefficient. Those are of the holes alone, and count the undoped crystal's own among them.", "The values without an axis are for grains of all orientations side by side.", "While one sign of carrier conducts, the coefficient depends on how the relaxation time changes with energy, and not on its length. The second set of values has scattering in proportion to the density of states, which in doped crystals missed measurements by more, nearly always falling short, and sometimes had the wrong sign.", "Doping only moves the Fermi level in the static crystal's bands, which is crude at 10²¹ per cm³. Phonon drag and polarons are left out, and whether the crystal can be so doped or so heated isn't calculated.", "The remaining notes are on the crystal's structure and ground state.", "The gap of an oxide of Zn, Cd, In or tetravalent Sn in r²SCAN is often half the real one."], "caution": "Some of these results are doubtful; see the notes after them.", "structure": {"cell": {"a": 3.42, "c": 26.827}, "sites": [["Hg", "3a", 0, 0, 0], ["Cd", "6c", 0, 0, 0.2161], ["O", "3b", 0, 0, 0.5], ["O", "6c", 0, 0, 0.0736]], "relaxed_in": "r²SCAN", "starting_structure": "a calculated one from the Alexandria database"}, "values": {"net_doping_per_cm3": [1e+18, 1e+19, 1e+20, 1e+21], "seebeck_coefficient_microvolt_per_K": {"300 K": [723, 525, 329, 146], "600 K": [-27, 539, 398, 202], "900 K": [-116, 32, 399, 231]}, "seebeck_coefficient_with_scattering_by_density_of_states_microvolt_per_K": {"300 K": [645, 469, 277, 118], "600 K": [-369, -391, 295, 179], "900 K": [-218, -256, -262, 178]}, "seebeck_coefficient_by_axis_microvolt_per_K": {"a": {"300 K": [724, 526, 330, 148], "600 K": [12, 550, 402, 207], "900 K": [-89, 74, 410, 238]}, "c": {"300 K": [720, 522, 326, 142], "600 K": [-101, 514, 388, 191], "900 K": [-163, -48, 371, 213]}}, "conductivity_over_relaxation_time_1e18_per_ohm_m_s": {"300 K": [0.025, 0.25, 2.5, 25], "600 K": [0.11, 0.25, 2.3, 23], "900 K": [0.97, 0.78, 2.2, 20]}, "conductivity_over_relaxation_time_by_axis_1e18_per_ohm_m_s": {"a": {"300 K": [0.026, 0.26, 2.6, 26], "600 K": [0.11, 0.26, 2.5, 24], "900 K": [0.92, 0.77, 2.4, 22]}, "c": {"300 K": [0.023, 0.23, 2.3, 22], "600 K": [0.12, 0.22, 2.0, 20], "900 K": [1.1, 0.81, 1.8, 16]}}, "undoped_seebeck_coefficient_microvolt_per_K": {"300 K": -445, "600 K": -198, "900 K": -128}, "undoped_seebeck_coefficient_with_scattering_by_density_of_states_microvolt_per_K": {"300 K": -709, "600 K": -330, "900 K": -213}, "undoped_seebeck_coefficient_by_axis_microvolt_per_K": {"a": {"300 K": -414, "600 K": -173, "900 K": -102}, "c": {"300 K": -498, "600 K": -241, "900 K": -171}}, "undoped_conductivity_over_relaxation_time_1e18_per_ohm_m_s": {"300 K": 0.00062, "600 K": 0.14, "900 K": 1.0}, "undoped_conductivity_over_relaxation_time_by_axis_1e18_per_ohm_m_s": {"a": {"300 K": 0.00059, "600 K": 0.13, "900 K": 0.95}, "c": {"300 K": 0.00067, "600 K": 0.16, "900 K": 1.1}}, "undoped_carriers_of_each_sign_per_cm3": {"300 K": 3800000000000000.0, "600 K": 9.5e+17, "900 K": 7.4e+18}, "fermi_level_below_the_valence_band_top_eV": {"300 K": [-0.15, -0.09, -0.03, 0.05], "600 K": [-0.33, -0.24, -0.12, 0.02], "900 K": [-0.42, -0.38, -0.22, -0.03]}, "conductivity_mass_in_electron_masses": {"300 K": [1.1, 1.1, 1.1, 1.1], "600 K": [1.2, 1.2, 1.2, 1.2], "900 K": [1.3, 1.3, 1.3, 1.4]}, "seebeck_mass_in_electron_masses": {"300 K": [5.9, 5.9, 5.9, 5.9], "600 K": [5.2, 5.2, 5.1, 4.9], "900 K": [4.4, 4.4, 4.4, 4.2]}, "highest_power_factor_over_relaxation_time_1e10_W_per_m_K2_s": {"300 K": 53, "600 K": 93, "900 K": 110}, "doping_at_that_power_factor_per_cm3": {"300 K": 9e+20, "600 K": 1e+21, "900 K": 1e+21}, "seebeck_coefficient_at_that_power_factor_microvolt_per_K": {"300 K": 152, "600 K": 202, "900 K": 231}, "gap_of_these_bands_eV": 0.46}, "ground_state": {"method": "r²SCAN", "program": "dft", "energy_above_hull_meV_per_atom": 7, "magnetic_order": "none"}, "notes_on_the_results": {"notes": ["The undoped crystal's own electrons and holes change the coefficient by 10 μV/K or more up to 10¹⁹ per cm³ at 600 K and up to 10²⁰ at 900 K, and the second set's often at heavier doping and lower temperature too. Those values, of which some even have their sign reversed, hang on the gap, and on giving electrons and holes the same relaxation time. r²SCAN usually makes a gap too narrow. HSE06 gives these bands a gap of 1.35 eV.", "The bands have a gap of 0.46 eV, against a gap of 0.43 eV without spin–orbit coupling.", "Within 0.3 eV of their top, the valence bands have maxima at the zone-boundary point k = (0.5, 0, 0.5) (3 valleys) and at the zone-boundary point k = (0, 0, 1.5) (one valley, shared by 2 bands). Here k is in the reciprocal axes of the conventional cell. Valleys with a barrier of under 15 meV between them count as one.", "The highest power factor is sought among the dopings of 10¹⁷ to 10²¹ per cm³ that give the coefficient the carriers' own sign, and leave the Fermi level within 0.5 eV of the gap. At 600 and 900 K it is still rising at one of those limits."]}, "run_times": {"this_property": ["r²SCAN+SOC single point with band energies, 3 runs (6 atoms, 242 k-points): from 26 s (bands at 200 k-points) to 30 s (bands at 105 k-points) on 4 vCPUs (Intel Xeon), summing to 84 s.", "BoltzTraP2, band interpolation and Boltzmann transport (6 atoms, 7 bands, 329 irreducible k-points): 7 s on 4 vCPUs (Intel Xeon).", "BoltzTraP2, band interpolation and search for valleys (6 atoms, 7 bands, 329 irreducible k-points): 5 s on 4 vCPUs (AMD EPYC).", "Together these used 6.4 vCPU-minutes."]}}